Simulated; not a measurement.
{"series": "Permittivity and gap: perovskite BaMO₃ with 1 La for Ba and 1 Na for Ba in 8 formula units, in the lowest arrangement found, stress-free", "what_changes": "M", "about": "These values are gathered from the members' own records, and the series may have further members that aren't given here. A pair of members is compared in the methods that have both. The methods disagree on it if two put it in opposite orders, each by more than any stated margin, and it's otherwise too close to tell if one is within that margin. Signs are counted likewise. A percentage is null where the mean size is within the margin. Agreement between methods doesn't show that they're right.", "quantities": [{"quantity": "1000 over the mean static permittivity", "methods_and_checks": [{"for": ["Ti"], "about": "DFT in VASP at 0 K, in small ordered cells, from structures that the learned potential PET-MAD proposed. Each functional has its own relaxations. A ferroelectric cell's permittivity is that of one frozen domain. So a dopant or strain that makes it more polar can lower it here, and yet raise it at room temperature, by bringing the Curie point nearer. No such permittivity has a check against measurements. Of the checks against measurements that bear on such cells, r²SCAN+rVV10 passed 2 and missed 3, as the members' records say. It missed the check of changes with doping and alloying. A doped cell is one arrangement in one shape of cell, either of which can decide the sign of a change."}, {"for": ["Zr"], "about": "DFT in VASP at 0 K, in small ordered cells, from structures that the learned potential PET-MAD proposed. Each functional has its own relaxations. A ferroelectric cell's permittivity is that of one frozen domain. So a dopant or strain that makes it more polar can lower it here, and yet raise it at room temperature, by bringing the Curie point nearer. No such permittivity has a check against measurements. Of the checks against measurements that bear on such cells, r²SCAN+rVV10 passed 2 and missed 1, as the members' records say. It missed the check of changes with doping and alloying. A doped cell is one arrangement in one shape of cell, either of which can decide the sign of a change."}], "members": [{"member": "Ti", "note": "By formal charges, its ions' shifts give a polarisation in µC/cm² of 21.6 in r²SCAN+rVV10, 21.5 in PBEsol and 15.9 in the LDA. Its own record lists a doubt.", "r²SCAN+rVV10": 10.7, "PBEsol": 10.1, "LDA": 5.3}, {"member": "Zr", "r²SCAN+rVV10": 19.1, "PBEsol": 17.3, "LDA": 21.5}], "agreement": {"margin": 0.4, "all methods": {"on_each_member's_sign": {"agree": 2, "disagree": 0}, "on_each_pair's_order": {"agree": 1, "disagree": 0}}, "PBEsol against r²SCAN+rVV10": {"on_each_member's_sign": {"agree": 2, "disagree": 0}, "on_each_pair's_order": {"agree": 1, "disagree": 0}, "mean_difference": -1.2, "mean_absolute_difference_as_percent_of_the_mean_size": 8.1, "mean_absolute_difference_in_changes_between_members_as_percent_of_their_mean_size": 14.3}, "LDA against r²SCAN+rVV10": {"on_each_member's_sign": {"agree": 2, "disagree": 0}, "on_each_pair's_order": {"agree": 1, "disagree": 0}, "mean_difference": -1.5, "mean_absolute_difference_as_percent_of_the_mean_size": 26.2, "mean_absolute_difference_in_changes_between_members_as_percent_of_their_mean_size": 92.9}}}, {"quantity": "the permittivity between fields of ±1 MV/cm along the most polarisable axis", "methods_and_checks": [{"for": ["Ti"], "about": "DFT in VASP at 0 K, in small ordered cells, from structures that the learned potential PET-MAD proposed. Each functional has its own relaxations. Of the checks against measurements that bear on such cells, r²SCAN+rVV10 passed none and missed 1, as the members' records say. A doped cell is one arrangement in one shape of cell, either of which can decide the sign of a change."}, {"for": ["Zr"], "about": "DFT in VASP at 0 K, in small ordered cells, from structures that the learned potential PET-MAD proposed. Each functional has its own relaxations. For such cells it has no check against measurements. A doped cell is one arrangement in one shape of cell, either of which can decide the sign of a change."}], "members": [{"member": "Ti", "note": "The field switches it in every functional. Its own record lists a doubt.", "r²SCAN+rVV10": 255.0, "PBEsol": 268.0, "LDA": 237.0}, {"member": "Zr", "r²SCAN+rVV10": 62.2, "PBEsol": 69.8, "LDA": 49.4}], "agreement": {"margin": 7.1, "all methods": {"on_each_member's_sign": {"agree": 2, "disagree": 0}, "on_each_pair's_order": {"agree": 1, "disagree": 0}}, "PBEsol against r²SCAN+rVV10": {"on_each_member's_sign": {"agree": 2, "disagree": 0}, "on_each_pair's_order": {"agree": 1, "disagree": 0}, "mean_difference": 10.3, "mean_absolute_difference_as_percent_of_the_mean_size": 6.5, "mean_absolute_difference_in_changes_between_members_as_percent_of_their_mean_size": 2.8}, "LDA against r²SCAN+rVV10": {"on_each_member's_sign": {"agree": 2, "disagree": 0}, "on_each_pair's_order": {"agree": 1, "disagree": 0}, "mean_difference": -15.4, "mean_absolute_difference_as_percent_of_the_mean_size": 9.7, "mean_absolute_difference_in_changes_between_members_as_percent_of_their_mean_size": 2.7}}}, {"quantity": "the gap, in eV", "methods_and_checks": ["DFT in VASP at 0 K, in small ordered cells, from structures that the learned potential PET-MAD proposed. Each functional has its own relaxations, but for the hybrids and any G₀W₀, which are on the r²SCAN+rVV10 structures. Of the checks against measurements that bear on such cells, HSE06 passed 1 and missed none, as the members' records say. A doped cell is one arrangement in one shape of cell, either of which can decide the sign of a change."], "members": [{"member": "Ti", "note": "Its own record lists a doubt.", "r²SCAN+rVV10": 2.59, "PBEsol": 2.2, "LDA": 2.04, "HSE06": 3.72, "dielectric-dependent hybrid": 3.68}, {"member": "Zr", "r²SCAN+rVV10": 3.94, "PBEsol": 3.41, "LDA": 3.44, "HSE06": 4.97, "dielectric-dependent hybrid": 5.29}], "agreement": {"margin": 0.02, "all methods": {"on_each_member's_sign": {"agree": 2, "disagree": 0}, "on_each_pair's_order": {"agree": 1, "disagree": 0}}, "PBEsol against r²SCAN+rVV10": {"on_each_member's_sign": {"agree": 2, "disagree": 0}, "on_each_pair's_order": {"agree": 1, "disagree": 0}, "mean_difference": -0.46, "mean_absolute_difference_as_percent_of_the_mean_size": 14.1, "mean_absolute_difference_in_changes_between_members_as_percent_of_their_mean_size": 10.4}, "LDA against r²SCAN+rVV10": {"on_each_member's_sign": {"agree": 2, "disagree": 0}, "on_each_pair's_order": {"agree": 1, "disagree": 0}, "mean_difference": -0.525, "mean_absolute_difference_as_percent_of_the_mean_size": 16.1, "mean_absolute_difference_in_changes_between_members_as_percent_of_their_mean_size": 3.7}, "HSE06 against r²SCAN+rVV10": {"on_each_member's_sign": {"agree": 2, "disagree": 0}, "on_each_pair's_order": {"agree": 1, "disagree": 0}, "mean_difference": 1.08, "mean_absolute_difference_as_percent_of_the_mean_size": 33.1, "mean_absolute_difference_in_changes_between_members_as_percent_of_their_mean_size": 7.4}, "dielectric-dependent hybrid against r²SCAN+rVV10": {"on_each_member's_sign": {"agree": 2, "disagree": 0}, "on_each_pair's_order": {"agree": 1, "disagree": 0}, "mean_difference": 1.22, "mean_absolute_difference_as_percent_of_the_mean_size": 37.4, "mean_absolute_difference_in_changes_between_members_as_percent_of_their_mean_size": 19.3}}}]}